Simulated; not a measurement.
{"formula": "CuAlSnS4", "space_group": "Imma", "property": "lattice thermal conductivity", "of": {"temperature_K": 300}, "method": {"name": "the phonons' Boltzmann equation with three-phonon, four-phonon and isotope scattering, and wave-like tunnelling between branches, on forces from r²SCAN", "program": "The DFT code, phono3py 4.13 and FourPhonon 1.3, with our own scripts for the force constants", "known_error": "In our test of r²SCAN near 300 K on 44 crystals that are bonded in three dimensions, it lay typically 13% above single crystals' measured values and 50% above polycrystals', and one in ten was off by a factor of 2."}, "notes": ["The crystal is taken as perfectly ordered, and any mixing of its elements on one kind of site, as in a solid solution, would usually lower the conductivity, and greatly if their masses differ widely.", "The conductivity is a mean over directions, for the perfect lattice as it is at 0 K, whether or not that survives to this temperature.", "The force constants were fitted to the forces in 100 randomly displaced supercells, with Born charges found by perturbation theory with r²SCAN.", "The strongest bonds set the cubic forces' share, which says little of a loosely held atom.", "The carriers' medians are weighted by the heat that each mode carries, and that of the free path needn't be the product of the other two. These medians follow whichever modes still carry the heat, so more scattering can raise them.", "Branches are counted from the lowest at each wavevector.", "The phonons' mesh has 630 wavevectors, and a listed mode's share of the heat is that of all its equivalent wavevectors together. The modes nearest Γ also stand for the longer waves that the mesh misses, so their shares, and those of the lowest frequencies, depend on the mesh.", "Tunnelling between branches is in the conductivity, and is left out of the shares of the heat and of the medians.", "An element's sites are numbered in the order in which the structure lists them.", "Wavevectors q are in the reciprocal axes of the conventional cell.", "The values leave out spin–orbit coupling.", "The remaining notes are on the crystal's structure and ground state.", "r²SCAN puts Cu's and Ag's filled d levels too high, so such a compound's gap is typically 0.6 to 1.1 eV too narrow, and can close."], "structure": {"cell": {"a": 7.151, "b": 7.288, "c": 10.189}, "sites": [["Cu", "4e", 0, 0.25, 0.6333], ["Al", "4c", 0.25, 0.25, 0.25], ["Sn", "4a", 0, 0, 0], ["S", "8h", 0, 0.0212, 0.2492], ["S", "8i", 0.2493, 0.25, 0.4903]], "relaxed_in": "r²SCAN", "starting_structure": "a calculated one from the Materials Project"}, "values": {"conductivity_W_per_m_K": 6.3, "conductivity_by_axis_W_per_m_K": {"a": 6.3, "b": 6.7, "c": 5.9}, "isotopically_pure_conductivity_W_per_m_K": 6.4, "conductivity_in_100_nm_grains_W_per_m_K": 3.1, "conductivity_by_axis_within_one_100_nm_grain_W_per_m_K": {"a": 3.4, "b": 3.2, "c": 2.7}, "frequency_below_which_heat_is_carried_in_100_nm_grains_cm-1": {"50%": 61, "90%": 226}, "percent_of_heat_by_the_lowest_three_branches_in_100_nm_grains": 72, "lattice_thermal_diffusivity_mm2_per_s": 3.2, "isochoric_heat_capacity_MJ_per_m3_K": 1.95, "heat_carriers": {"median_free_path_nm": 120, "median_speed_km_per_s": 3.2, "median_lifetime_ps": 32, "percent_of_heat_capacity_that_carries_half_the_heat": 0.35}, "frequency_below_which_heat_is_carried_cm-1": {"50%": 45, "90%": 123}, "percent_of_heat_by_frequency_cm-1": {"0 to 25": 16, "25 to 50": 41, "50 to 75": 28, "75 to 100": 4, "100 to 125": 2, "125 to 150": 3, "150 to 175": 2, "175 to 200": 0, "200 to 225": 0, "over 225": 5}, "percent_of_heat_by_branch": {"1": 25, "2": 40, "3": 21, "4": 1, "5": 1, "6": 0, "7 to 42": 11}, "modes_that_carry_the_most_heat": [{"branch": 2, "at": "q = (0, 1/7, 0)", "equivalent_wavevectors": 2, "frequency_cm-1": 25, "speed_km_per_s": 3.7, "lifetime_ps": 180, "percent_of_heat": 4.1}, {"branch": 2, "at": "q = (0, 0, 1/5)", "equivalent_wavevectors": 2, "frequency_cm-1": 24, "speed_km_per_s": 3.5, "lifetime_ps": 180, "percent_of_heat": 3.7}, {"branch": 3, "at": "q = (0, 1/7, 0)", "equivalent_wavevectors": 2, "frequency_cm-1": 40, "speed_km_per_s": 6.0, "lifetime_ps": 58, "percent_of_heat": 3.4}, {"branch": 2, "at": "q = (1/9, 1/7, 1/5)", "equivalent_wavevectors": 8, "frequency_cm-1": 38, "speed_km_per_s": 3.5, "lifetime_ps": 57, "percent_of_heat": 3.2}, {"branch": 2, "at": "q = (1/9, 1/7, 0)", "equivalent_wavevectors": 4, "frequency_cm-1": 31, "speed_km_per_s": 3.5, "lifetime_ps": 95, "percent_of_heat": 3.0}, {"branch": 3, "at": "q = (1/9, 0, 1/5)", "equivalent_wavevectors": 4, "frequency_cm-1": 50, "speed_km_per_s": 5.7, "lifetime_ps": 32, "percent_of_heat": 2.7}, {"branch": 1, "at": "q = (1/9, 1/7, 0)", "equivalent_wavevectors": 4, "frequency_cm-1": 30, "speed_km_per_s": 3.6, "lifetime_ps": 80, "percent_of_heat": 2.7}, {"branch": 2, "at": "q = (1/9, 0, 0)", "equivalent_wavevectors": 2, "frequency_cm-1": 20, "speed_km_per_s": 3.7, "lifetime_ps": 160, "percent_of_heat": 2.6}], "heat_capacity_weighted_anharmonic_linewidth_percent_of_frequency": 2.4, "cubic_forces_at_classical_thermal_displacements_percent_of_harmonic": 17, "four_phonon_percent_of_heat_carrying_phonons_scattering": 7, "tunnelling_percent_of_conductivity": 4}, "ground_state": {"method": "r²SCAN", "program": "dft", "energy_above_hull_meV_per_atom": 0, "magnetic_order": "none"}, "notes_on_the_results": {"notes": ["The conductivity would be 7% higher without four-phonon scattering, and unchanged in the relaxation-time approximation.", "Our own correction for the longest sound waves, which phono3py's mesh samples poorly, gives 17% of the conductivity.", "The grains' walls are taken to scatter every phonon. The conductivity in grains includes 0.26 W/(m K) of tunnelling, which was calculated again with the walls' scattering added to the modes' widths. The values by axis within one grain include tunnelling.", "Tunnelling isn't calculated again for the mean values without four-phonon scattering and with one isotope of each element, but is held at 0.26 W/(m K).", "By the fitted force constants, the lowest optical mode at Γ is 77 cm⁻¹, moving the atoms mostly along a, with 82% of its kinetic energy on Sn and 15% on S (13% on S2); and the lowest mode of the waves that double the cell, at q = (1/2, 0, 1/2), is 56 cm⁻¹, moving the atoms mostly along b, with 63% of its kinetic energy on Sn, 23% on S (17% on S2) and 12% on Cu. A mode can be low because its atoms are heavy, so these shares needn't show which atom is held most loosely.", "A separate calculation of its harmonic spectrum, by frozen waves, found no imaginary mode at its own wavevectors."]}, "run_times": {"this_property": ["Drawing of randomly displaced supercells: 2 s on 4 vCPUs (AMD EPYC).", "r²SCAN single point, 104 runs: from 8 s (42 atoms, 9 k-points) to 34 s (70 atoms, 2×2×2 k-mesh) on 16 vCPUs, summing to 27 min.", "r²SCAN DFPT permittivity and Born charges with their ground state (14 atoms, 108 k-points, 8×8×8 k-mesh for the density and further k-points of its own for the field's response): 97 s on 16 vCPUs (AMD EPYC).", "phono3py and FourPhonon, phonon Boltzmann transport with three-phonon scattering and randomly sampled four-phonon processes, after a fit of force constants to given forces (14 atoms, 630 three-phonon q-points): 4.0 min on 16 vCPUs (Intel Xeon).", "Together these used 8.8 vCPU-hours."]}}